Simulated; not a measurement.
{"formula": "LaCuGa2", "space_group": "Cmcm", "property": "optical response and colour of a metal", "method": {"name": "r²SCAN", "program": "dft", "known_error": "In our tests on 21 metals, its reflectance near 633 nm missed the measured one by 4 percentage points in the median, but by 19 to 28 in copper, TiN and AuAl₂, and in an earlier test by 38 in VN."}, "notes": ["The spectrum is that of independent particles, without local fields or spin–orbit coupling. The free electrons' damping isn't calculated, but taken as 0.1 eV. The transitions between bands are smeared by 0.1 eV, and their lifetimes, which would smooth peaks and dips, are left out.", "A reflectance is a flat surface's at normal incidence, and the colour is that of its mirror reflection in daylight. They and ε are means over polarisations. The film is free-standing and has that mean ε, and the sunlight is AM1.5G. The sphere is far smaller than the wavelength, and a value for a range is a mean over photon energy.", "r²SCAN puts the filled d bands of Cu too high, so any transitions from them begin too low, in a true metal by some tenths of an eV. r²SCAN misplaces the f levels of La, so the transitions from or to them are unreliable.", "The lowest plasmon is taken as the first energy at which ε₁ rises through zero with an ε₂ under 2, or under 5 if that zero is sharp. The strongest peak of energy loss can lie far higher. Over 8 eV ε₁ often grazes zero, so the plasmon can be many eV wide, and another zero could have counted. Its energy hasn't been tested against measurement."], "structure": {"cell": {"a": 4.59, "b": 10.34, "c": 6.615}, "sites": [["La", "4c", 0, 0.0986, 0.25], ["Cu", "4c", 0, 0.7978, 0.25], ["Ga", "8f", 0, 0.3767, 0.057]], "relaxed_in": "r²SCAN", "starting_structure": "a calculated one from the Alexandria database"}, "values": {"unscreened_plasma_energy_of_free_electrons_eV": 3.04, "least_unscreened_plasma_energy_over_polarisations_eV": 2.78, "polarisation_of_plasmon_and_onset": "along c", "lowest_plasmon_eV": 13.1, "interband_onset_eV": null, "reflectance_percent": {"450 nm": 57, "550 nm": 60, "633 nm": 60, "650 nm": 59}, "permittivity_at_633_nm": {"ε1": 0.41, "ε2": 29}, "interband_ε2": {"0.5 eV": 22, "0.75 eV": 52, "1 eV": 44, "1.25 eV": 27, "1.5 eV": 34, "2 eV": 29, "3 eV": 16, "5 eV": 9.0}, "colour_CIELAB": {"L*": 82, "a*": -1, "b*": 3, "C*": 3}, "sunlight_absorbed_by_an_opaque_piece_percent": 41, "daylight_through_a_10_nm_film_percent": 17, "width_of_hyperbolic_range_eV": 0.0, "absorption_of_a_small_sphere_in_water_um2_per_um3": {"400 to 700 nm": 13, "700 to 1350 nm": 3.8}, "mean_interband_ε2_from_800_to_2500_nm": 37}, "ground_state": {"method": "r²SCAN", "program": "dft", "energy_above_hull_meV_per_atom": 109, "magnetic_order": "none"}, "notes_on_the_results": {"notes": ["The free electrons' plasma energy is 3.04 eV (2.8 along a, 3.0 along b and 3.3 along c). The plasmon is given for light polarised along c, where the crystal conducts best. That polarisation's ε₁ first rises through zero at 0.47 eV, but with an ε₂ of 43 that is too damped to count as a plasmon. The lowest zero that is sharp, or has little loss, is the plasmon at 13.10 eV.", "Up to 8 eV, the mean ε₂ of the transitions between bands has local peaks of 58 at 0.8 eV and 35 at 1.6 eV. For light polarised along c, the ε₂ of the transitions between bands is already over 1 at 0.3 eV, the lowest energy that is looked at, so no onset is given. A clear window, in which it stays under 1 just above the plasmon, is looked for only where the plasmon lies under 5 eV.", "At 633 nm, by axis, ε is 6.8 + 26i along a, −0.90 + 38i along b and −4.6 + 24i along c. Depending on the polarisation, it reflects 55% along a, 64% along b and 60% along c, a contrast of 9 points.", "The absorption of a small sphere of it in water has no strong, clear peak between 0.5 and 5 eV, but rises to 63 μm² per μm³ by 5 eV. The sphere's plasmon needs ε₁ near −3.5 and a small ε₂.", "From 1.55 eV to 2.69 eV, ε₁ is negative for one polarisation and positive for another, and that is the widest of several such stretches. But to count as hyperbolic it has to be larger in size than ε₂ in both, and no such range is 0.05 eV wide. Within that stretch it comes nearest at 1.76 eV, where ε is 9.0 + 26i along a, 5.4 + 37i along b and −5.8 + 28i along c.", "The remaining notes are on the crystal's structure and ground state.", "Another structure of this formula, one from OQMD in space group Cmmm, lies 69 meV per atom below the crystal."]}, "run_times": {"this_property": ["r²SCAN single point with independent-particle optics (8 atoms, 480 k-points, 240-point k-mesh for the optics, 127 bands, k·p interpolation between the k-points): 2.7 min on 4 vCPUs (Intel Xeon)."]}}